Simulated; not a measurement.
{"material": "amorphous Zn₆₉In₃₁ oxide", "nominal_atomic_percent": {"In": 14.39, "O": 53.6, "Zn": 32.02}, "how_its_cells_were_made": "The learned potential PET-MAD-S 1.6 cooled 6 melts of about 98 atoms (starting temperature 2800 to 2900 K) at 61 to 65 K/ps, with its pressure corrected to DFT's, to 45% of their starting temperature, and then to 300 K in a few ps. VASP, in r²SCAN+rVV10 without spin, then relaxed each glass's atoms and volume at 0 K. Springs kept the hot anions from pairing. So fast a quench leaves more disorder than a real glass has, and the composition may really crystallise or unmix.", "cell": "Number 6 of 6. One cell's values scatter about the glass's.", "atoms_in_the_cell": {"In": 14, "O": 53, "Zn": 32}, "structure": {"method": "A learned potential's quench, last relaxed in r²SCAN+rVV10 by our DFT code.", "cubic_cell_side_angstrom": 10.759, "positions_angstrom": {"In": [[10.54, 4.5, 8.49], [8.99, 7.33, 6.71], [5.8, 2.37, 7.21], [3.37, 8.72, 4.51], [7.54, 8.9, 9.72], [8.24, 5.78, 3.56], [5.62, 5.75, 5.65], [3.37, 4.5, 0.75], [3.63, 1.41, 1.43], [5.18, 6.67, 10.1], [9.1, 2.74, 2.45], [8.68, 6.33, 0.61], [0.44, 7.58, 3.57], [10.03, 10.52, 10.38]], "O": [[5.37, 6.16, 7.9], [4.53, 0.8, 8.06], [2.04, 8.77, 2.81], [1.45, 3.91, 4.49], [2.45, 9.79, 6.02], [7.49, 1.41, 6.29], [7.2, 3.18, 8.88], [2.13, 1.97, 7.13], [3.88, 4.53, 5.33], [7.64, 8.77, 7.46], [8.93, 5.62, 7.84], [3.22, 5.87, 9.95], [2.18, 6.98, 4.84], [10.51, 5.66, 10.32], [10.09, 6.32, 2.36], [1.66, 5.09, 7.5], [3.74, 10.31, 0.46], [7.27, 6.72, 9.9], [0.36, 3.32, 1.77], [10.21, 3.28, 6.73], [5.98, 5.38, 3.55], [4.98, 7.89, 5.77], [1.66, 8.25, 10.52], [10.08, 9.32, 3.22], [7.01, 9.78, 0.99], [10.29, 1.34, 3.52], [2.3, 5.75, 2.05], [4.56, 7.5, 1.13], [8.11, 4.51, 1.65], [5.45, 4.74, 0.45], [2.67, 2.62, 10.66], [5.12, 8.88, 3.35], [0.85, 10.68, 8.85], [4.87, 1.55, 5.34], [0.87, 0.36, 0.78], [4.44, 3.49, 8.43], [7.65, 10.13, 4.22], [2.5, 1.01, 3.12], [5.48, 1.52, 0.17], [9.44, 8.48, 10.53], [5.44, 8.84, 9.31], [8.88, 1.43, 0.71], [8.91, 3.94, 4.27], [6.71, 4.14, 6.4], [6.95, 2.1, 2.84], [0.16, 7.86, 7.63], [10.47, 2.56, 9.32], [7.59, 7.34, 2.23], [10.31, 6.49, 5.23], [8.33, 0.13, 9.15], [7.51, 6.95, 5.22], [10.13, 10.75, 6.46], [4.17, 3.26, 2.37]], "Zn": [[2.7, 5.32, 3.92], [5.61, 8.2, 7.51], [1.24, 6.7, 6.48], [0.7, 2.25, 0.21], [8.25, 9.17, 2.46], [3.42, 0.6, 6.38], [4.98, 10.72, 9.7], [6.67, 1.05, 4.48], [0.96, 10.5, 2.63], [5.67, 3.24, 10.04], [7.14, 5.09, 8.24], [3.1, 2.11, 8.81], [8.31, 10.65, 7.2], [4.24, 2.92, 4.22], [0.21, 1.55, 7.51], [10.53, 4.5, 5.18], [5.14, 9.35, 1.45], [0.24, 7.48, 9.6], [8.53, 2.13, 9.67], [6.21, 3.92, 2.16], [2.6, 7.62, 1.23], [9.57, 10.7, 4.61], [3.53, 5.19, 8.19], [0.51, 5.17, 1.36], [5.66, 6.98, 2.58], [7.03, 0.96, 1.21], [8.38, 3.17, 6.03], [2.27, 3.65, 6.25], [0.88, 9.65, 7.17], [2.07, 10.06, 10.26], [6.55, 8.66, 4.77], [1.17, 2.38, 3.38]]}}, "density": {"method": "The volume that VASP's r²SCAN+rVV10 gave after the learned potential's quench.", "known_error": "It was 4% from the measured density (root mean square) in 45 oxide glasses and dense films.", "g_per_cm3": 6.06}, "thermal_conductivity": {"method": "Calculated by the harmonic theory of Allen and Feldman, in r²SCAN+rVV10 without spin, by our plane-wave PAW DFT code. That relaxed the cell's atoms again at its volume, to 0.003 eV/Å, and found its force constants by perturbation theory, at 500 eV and Γ. They were interpolated to 4×4×4 wavevectors, with the long-ranged forces of the Born charges. A mode's diffusivity sums its couplings to the others by the heat flux, and we gave that sum's delta function a Gaussian's standard deviation of 0.96 meV, which is four spacings of the lower half of the modes. The modes have Bose–Einstein statistics, and the structure is frozen at every temperature. Anharmonicity, the long free paths of sound waves, any electrons' heat and a film's interfaces are left out.", "known_error": "It usually reads low, and it failed its check on films. For about 55 bulk oxide glasses at room temperature, it gave a median 0.8 of the measured value, and 0.65 to 1.1 for eight in ten. About a quarter of those were measured as diffusivities, which we multiplied by our own heat capacities. For 19 oxide and nitride films the median was 0.8 too, but that range was 0.5 to 1.6, and it predicted the changes between one laboratory's films no better than assuming none. In–Zn and In–Ga–Zn oxides read 0.45 to 0.75, and no oxide of Hf or Zr could be checked. Other temperatures are nearly unchecked, and the cold values can be much lower still, as Si₃N₄'s was at 100 K.", "at_300_k_w_per_m_k": 0.805, "along_x_y_and_z_at_300_k_w_per_m_k": [0.797, 0.794, 0.823], "by_temperature_w_per_m_k": {"100 K": 0.475, "150 K": 0.612, "200 K": 0.703, "250 K": 0.764, "300 K": 0.805, "400 K": 0.854, "500 K": 0.879, "600 K": 0.894}}, "dielectric_response": {"method": "Perturbation theory in r²SCAN+rVV10 by our DFT code, on a shifted 2×2×2 mesh, with the ions' part from the harmonic modes at Γ. One soft mode can dominate that part in a cell.", "known_error": "These weren't themselves checked against measurements. In 356 oxide cells both constants were a median 2% above those of a method in VASP, whose static constant erred by about 25% against measured oxides. That one was 1.6 to 1.8 times too high for five of nine films with much La or Zr, and only 0.4 to 0.6 of the four highest measured constants, those of Nb₂O₅, SrTa₂O₆, LaLuO₃ and a bismuth borate.", "electronic_dielectric_constant": 4.47, "static_dielectric_constant": 12.3, "mean_born_charges_e": {"In": 3.15, "O": -2.1, "Zn": 2.1}}, "run_times": ["r²SCAN+rVV10 relaxation, perturbation theory with a field and Allen–Feldman sums in our DFT code (99 atoms): 624 s on 16 vCPUs (AMD EPYC)."]}